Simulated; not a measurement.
{"formula": "Y2AuAl", "space_group": "Amm2", "property": "Mössbauer parameters", "of": {"nucleus": "197Au"}, "method": {"name": "r²SCAN", "program": "dft", "known_error": "Those of linear gold(I) were 11 to 38% too small, and those of square-planar gold(III) up to 1.9 mm/s off, most of all where the measured one is near zero."}, "notes": ["Spin–orbit coupling is left out, which can move the gradients at and beside Au. In our tests it moved some heavy elements' by next to nothing, and Bi's in Bi₂Se₃ by over half.", "The line was fitted to shifts from −1.47 to +2.45 mm/s, so one outside that range may be further off."], "values": {"sites": {"Au": {"isomer_shift_mm_per_s": null, "quadrupole_splitting_mm_per_s": 3.45, "Vzz_1e21_V_per_m2": 32.5, "asymmetry": 0.03, "Vzz_axis": "along b"}}}, "structure": {"cell": {"a": 4.469, "b": 3.874, "c": 11.248}, "sites": [["Y", "2a", 0, 0, 0], ["Y", "2b", 0.5, 0, 0.2931], ["Au", "2a", 0, 0, 0.7214], ["Al", "2b", 0.5, 0, 0.5747]], "relaxed_in": "r²SCAN", "starting_structure": "a calculated one from the Alexandria database"}, "ground_state": {"method": "r²SCAN", "program": "dft", "energy_above_hull_meV_per_atom": 30, "magnetic_order": "none"}, "notes_on_the_results": {"notes": ["The parameters are for atoms at rest. Velocities are for the γ ray of 77.3 keV. The splitting has the sign of eQVzz, for the ground level's tabulated quadrupole moment Q of +547 mb (Stone, IAEA, INDC(NDS)-0833, 2021).", "At Au the isomer shift comes out as +5.98 mm/s.", "By Löwdin's projections in the DFT code, Au's d orbitals hold 9.54 electrons, and dxy + dx²−y² − (dxz + dyz)/2 − dz² is −0.04, with z along the axis of Vzz. These counts move charge from anions to cations, so they compare only between sites with like neighbours, and to about 0.03 electron. A positive imbalance makes Vzz more positive, but uneven p orbitals, which aren't counted, often outweigh it.", "The isomer shift is against a source in Pt, from the density at the nucleus by a straight line that is fitted to the measured shifts of 12 sites. It misses those by nearly a fifth of their range, so the shift isn't given as a value."]}, "run_times": {"this_property": ["r²SCAN single point with electric field gradients (4 atoms, 10,200 k-points): 5.5 min on 4 vCPUs (Intel Xeon).", "r²SCAN single point with electric field gradients on a coarser k-mesh as a check (4 atoms, 3,900 k-points): 1.8 min on 4 vCPUs (Intel Xeon).", "r²SCAN single point (4 atoms, 2,160 k-points): 46 s on 4 vCPUs (AMD EPYC).", "Together these used 32 vCPU-minutes."]}}